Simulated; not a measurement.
{"formula": "K2AgNp2Se6", "space_group": "P-1", "property": "Mössbauer parameters", "of": {"nucleus": "237Np"}, "method": {"name": "r²SCAN+rVV10", "program": "dft", "known_error": "In our tests its isomer shifts missed 6 measured ones by 6 mm/s on average, of a range of 92."}, "notes": ["The parameters are for atoms at rest. They are calculated with harder PAW data than usual. Velocities are for the γ ray of 59.54 keV. The coupling is eQVzz, for the ground level's tabulated quadrupole moment Q of +3886 mb (Stone, IAEA, INDC(NDS)-0833, 2021).", "The isomer shift is against NpAl₂, from the density at the nucleus by a straight line that is fitted to the measured shifts of 6 sites. So few sites, of which only one is in a metal, make the known error itself unsure. The one of Np(VI) was missed by 16 mm/s when it was left out of the fit. We haven't compared this nucleus's calculated couplings with measured ones.", "Spin–orbit coupling is left out, which can move the gradients at and beside Np. In our tests it moved some heavy elements' by next to nothing, and Bi's in Bi₂Se₃ by over half.", "The gradients are those of the magnetic state, whose order, uneven filling of the orbitals or slight distortion can give a site a gradient or an asymmetry that the structure's symmetry forbids.", "The remaining notes are on the crystal's structure and ground state.", "A partly filled 5f shell has several states in r²SCAN, and a calculation can end in one that is up to 0.1 eV per atom above the lowest, with another gap and another ranking of the magnetic orders. An order of the 5f electrons can distort a crystal far more here than it really does: in our tests it strained a cubic one by 3.5%.", "The ground state's moments on neptunium are the spins alone, without the orbital moments that spin–orbit coupling brings. The real moments on neptunium, and their order, may be quite different, or they may vanish.", "r²SCAN+rVV10 can give a metal moments that are too large, or that the real one lacks, and can choose the wrong order."], "caution": "The crystal's structure or ground state is in some doubt; see the notes after the results.", "values": {"sites": {"Np": {"isomer_shift_mm_per_s": -4, "quadrupole_coupling_mm_per_s": null}}}, "structure": {"cell": {"a": 7.003, "b": 7.029, "c": 8.027, "alpha": 82.35, "beta": 74.17, "gamma": 62.01}, "sites": [["K", "2i", 0.158, 0.6825, 0.5056], ["Ag", "1a", 0, 0, 0], ["Np", "2i", 0.3329, 0.332, 0.9987], ["Se", "2i", 0.0601, 0.3378, 0.7996], ["Se", "2i", 0.2665, 0.9975, 0.1952], ["Se", "2i", 0.4289, 0.6417, 0.7865]], "relaxed_in": "r²SCAN+rVV10", "starting_structure": "a calculated one from the Alexandria database"}, "ground_state": {"method": "r²SCAN+rVV10", "program": "dft", "energy_above_hull_meV_per_atom": 111, "magnetic_order": "antiferromagnetic"}, "notes_on_the_results": {"notes": ["At Np the calculation gives a quadrupole coupling eQVzz of −15.74 mm/s, from Vzz = −8.04 at 39° to its shortest bond (to Se) and η = 0.50, with Vzz in 10²¹ V/m².", "No quadrupole coupling is given as a value, since the f shell may be partly filled, and this calculation can't be relied on for which of its orbitals are filled.", "No hyperfine field is given, since at Np it usually comes mostly from the 5f electrons' orbital moment, which needs spin–orbit coupling.", "The remaining notes are on the crystal's structure and ground state.", "The crystal's relaxation began in space group C2/m with 11 atoms in the primitive cell, and didn't keep that symmetry.", "Against the structure on which the magnetic orders were first compared, the lowest one's relaxation strains the crystal by up to 2.4% and shifts atoms by up to 0.11 Å.", "The ground state's Fermi level lies about 0.1 eV below a gap of about 0.6 eV, with 2 holes between them for every 22 atoms. r²SCAN puts the filled 5f levels of neptunium too high and the empty ones too low, which can close a gap."]}, "run_times": {"this_property": ["r²SCAN+rVV10 single point with electric field gradients, 2 runs (22 atoms, spin-polarised, 800 eV cutoff): 20 min (140 k-points) and 24 min (294 k-points) on 32 vCPUs (Intel Xeon)."]}}